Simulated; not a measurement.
{"material": "A free film of polar orthorhombic (Pca2₁) ZrO2 with (111) faces, 5 layers of cations thick, at its crystal's own lattice, with 1 × (O²⁻ added on the polarisation's positive face and O²⁻ taken off on its negative one) in the cell", "series": ["A free film of polar orthorhombic (Pca2₁) ZrO2 with (111) faces, 5 layers of cations thick, at its crystal's own lattice. What changes is what cancels the polarisation's bound charge.", "A free film of a compound in the phase polar orthorhombic (Pca2₁) with (111) faces, 5 layers of cations thick, at its crystal's own lattice, with 1 × (O²⁻ added on the polarisation's positive face and O²⁻ taken off on its negative one) in the cell. What changes is the compound."], "method": "Plane-wave PAW DFT in VASP 6.6.1, with static nuclei and a 600 eV cutoff, on a neutral periodic film of Zr20O40 with 14 Å of vacuum and a dipole correction. It was cut from the crystal's r²SCAN+rVV10 structure (indexed on a cell of 5.273, 5.062 and 5.085 Å at 90.0°, 90.0° and 90.0°), with a face of 7.175 × 7.310 Å at 60.8°. Energies are on a 1×2 k-mesh that is shifted off Γ. Levels are on a 2×2 one with Γ, which can miss a band's edge, and so are HSE06's energies, as differences from r²SCAN+rVV10's. One-shot HSE06 is HSE06's energy and levels on r²SCAN+rVV10's orbitals, without self-consistency. There is no vibrational energy, substrate or electrode. The learned potential PET-MAD, with an electrostatic term of ours, relaxed 791 arrangements of a face on 1 cut of the crystal, with the inside held, and then 24 whole films. It also relaxed 3 starts made from the forms that like films take at another thickness or strain, in a smaller cell or in a like compound. With steps from PET-MAD, r²SCAN+rVV10 relaxed 2 structures, and this is the lowest that keeps the phase. The others ended +0.00 eV from it. No larger cell was searched, and no other phase unless this film or a like one fell into it. Every atom was free, with no symmetry. The other functionals' values are single points on that structure and on its crystal's. By our own marks, a film keeps its phase if at most a twentieth of its middle layers' bonds break, as few are new, and as vectors they lie within 0.35 Å of the crystal's on average. A bond that moves by over 1.2 Å counts as broken.", "known_errors": ["We have no measured energy for this sort of ending.", "The crystals' ionisation energies in HSE06, one-shot or self-consistent, against 9 from photoemission on oxides and GaN: 7% off on average (our mark is 10%), and 3 are too large in size; the changes between them are 71% off (mark 50%), and 24 of 27 go the right way. This missed our marks.", "A search with twice the effort, from another seed, found a lower form, by over 0.02 J/m², in 3 of 34 films with an ending or moved ions that keep their phase. The largest gain was 0.09 J/m², or 8% of their mean surface energy.", "The records give the forms so found, but a film with no such start may have missed as much.", "In PBEsol, Quantum ESPRESSO's energies for each area differ from VASP's by 1.1% on average, in 82 of our bare films.", "On average over the 319 of our bare ZrO2 films that had both, one-shot HSE06 differs from self-consistent HSE06 by 0.2% in the energy for each area, +0.05 eV (+0.6%) in the ionisation energy and +0.12 eV (+2.4%) in the gap."], "doubts": ["Some of these results are doubtful; see the notes after them."], "thickness_at_the_crystal's_density_nm": 1.48, "r²SCAN+rVV10_phase": "Of the 53 bonds that its middle has as cut, it has broken 2, and it has made 1 new. As vectors they lie 0.31 Å from the crystal's. The coordination there is 6.9. So it keeps its phase.", "energies": {"about": "The film's energy over that of its crystal, for the area of its two faces, so it's their mean.", "excess_energy_J_per_m2": {"r²SCAN+rVV10": 1.554, "r²SCAN": 1.343, "PBEsol": 1.278, "LDA": 1.496, "one-shot HSE06": 1.29, "spread_as_percent_of_the_main_value": 18}, "the_compound's_usual_phase": "monoclinic (P2₁/c)", "the_film's_energy_over_that_phase's_crystal_meV_per_cation": {"r²SCAN+rVV10": 478.7, "r²SCAN": 433.6, "PBEsol": 417.2, "LDA": 467.2, "one-shot HSE06": 430.7}, "its_own_crystal's_part_of_that_meV_per_cation": {"r²SCAN+rVV10": 34.8, "r²SCAN": 50.0, "PBEsol": 52.3, "LDA": 40.1, "one-shot HSE06": 62.4}, "energy_of_the_change_from_the_bare_film_eV": {"for": "each pair of charges", "r²SCAN+rVV10": -0.197, "r²SCAN": -0.031, "PBEsol": -0.077, "LDA": -0.219, "one-shot HSE06": 0.253, "methods_agree_on_the_sign": "no"}}, "r²SCAN+rVV10_stress": {"about": "The film's stress beyond its crystal's, as the mean of its two faces. It's positive where a face would shrink, and x is along the cell's first axis.", "excess_stress_N_per_m": {"xx": 5.55, "yy": 2.36, "xy": -0.18}}, "r²SCAN+rVV10_polarisation": {"the_crystal's_bound_charge_by_formal_charges": "0.91 e on each face of the cell (32 μC/cm²), positive on the bottom", "opposite_charge_of_the_moved_ions_e": 2}, "levels_eV": {"the_top's_vacuum_over_the_bottom's": {"r²SCAN+rVV10": -0.19, "r²SCAN": -0.19, "PBEsol": -0.17, "LDA": -0.17}, "about_the_edges": "Against the vacuum beside each face. The film's own edges are its last filled and first empty levels, wherever in the film they lie. The crystal's edges are those of the bulk, placed by the mean potential at the middle layers' cations, so they leave out surface states and confinement.", "the_film's_own_edges": {"r²SCAN+rVV10": {"top": {"ionisation_energy": 5.99, "electron_affinity": 2.01}, "bottom": {"ionisation_energy": 6.18, "electron_affinity": 2.2}, "gap": 3.99}, "one-shot HSE06": {"top": {"ionisation_energy": 6.71, "electron_affinity": 1.59}, "bottom": {"ionisation_energy": 6.9, "electron_affinity": 1.78}, "gap": 5.12}}, "the_crystal's_edges": {"r²SCAN+rVV10": {"top": {"ionisation_energy": 6.12, "electron_affinity": 1.74}, "bottom": {"ionisation_energy": 6.31, "electron_affinity": 1.93}, "gap": 4.39}, "one-shot HSE06": {"top": {"ionisation_energy": 6.87, "electron_affinity": 1.26}, "bottom": {"ionisation_energy": 7.06, "electron_affinity": 1.45}, "gap": 5.6}}, "change_in_the_crystal's_ionisation_energy_from_the_bare_film_as_the_faces'_mean": {"r²SCAN+rVV10": -1.22, "one-shot HSE06": -1.23, "methods_agree_on_the_sign": "yes"}}, "r²SCAN+rVV10_structure": {"about": "Coordinations are Hoppe's effective ones, with their weighted bond lengths. An anion's charge is Bader's, with its hydrogens'. A face's anions are those down to 1.2 Å under its outer layer of cations.", "space_group_within_0.05_A": "P1", "its_cut_leaves_two_like_faces": false, "the_crystal": {"coordination": 6.8, "bond_A": 2.148, "bader_charge_e": 2.68, "anions": ["4 O on 3 cations at 2.12 Å, -1.33 e", "4 O on 4 cations at 2.19 Å, -1.35 e"]}, "layers_of_cations_from_the_top": {"coordination": [5.3, 6.6, 6.9, 6.7, 5.3], "bond_A": [2.097, 2.148, 2.171, 2.156, 2.096], "bader_charge_e": [2.64, 2.68, 2.68, 2.68, 2.63]}, "spacings_between_them_A": [2.947, 2.931, 2.908, 2.944], "their_changes_from_the_crystal's_percent": [-0.6, -1.2, -2.0, -0.8], "each_face's_anions_and_any_foreign_ones_inside": {"top": ["1 O on 2 cations at 2.00 Å, -1.30 e", "3 O on 3 cations at 2.20 Å, -1.35 e", "3 O on 4 cations at 2.21 Å, -1.36 e"], "bottom": ["1 O on 2 cations at 2.00 Å, -1.30 e", "4 O on 3 cations at 2.19 Å, -1.36 e", "2 O on 4 cations at 2.18 Å, -1.35 e"]}, "cell_A": [[7.175, 0.0, 0.0], [3.572, 6.378, 0.0], [0.0, 0.0, 27.4]], "fractional_positions": {"O": "0.8086 0.3378 0.7436; 0.2367 0.4865 0.7428; 0.8097 0.8616 0.7415; 0.2887 0.8489 0.7374; 0.6581 0.6713 0.6929; 0.1605 0.1906 0.6894; 0.5834 0.2067 0.6881; 0.9667 0.9298 0.6517; 0.4043 0.6126 0.6446; 0.0001 0.5418 0.6420; 0.4870 0.9729 0.6332; 0.8179 0.3194 0.6228; 0.3471 0.3422 0.5889; 0.8101 0.8342 0.5760; 0.1726 0.9429 0.5739; 0.5621 0.6047 0.5501; 0.0185 0.3727 0.5452; 0.6840 0.2043 0.5348; 0.1481 0.6644 0.5224; 0.4418 0.0258 0.5221; 0.0065 0.0528 0.4784; 0.7384 0.6760 0.4736; 0.4652 0.5186 0.4654; 0.1639 0.3238 0.4494; 0.6064 0.1155 0.4480; 0.9931 0.7723 0.4260; 0.3426 0.8871 0.4242; 0.8049 0.3760 0.4117; 0.3342 0.4062 0.3747; 0.6626 0.7528 0.3674; 0.1458 0.1830 0.3573; 0.7489 0.1086 0.3547; 0.1872 0.7963 0.3477; 0.5709 0.5171 0.3120; 0.9891 0.5357 0.3112; 0.4901 0.0549 0.3077; 0.8606 0.8759 0.2624; 0.3423 0.8620 0.2582; 0.9140 0.2373 0.2569; 0.3409 0.3884 0.2564", "Zr": "0.9621 0.0220 0.7189; 0.9753 0.4982 0.7157; 0.4811 0.5138 0.7137; 0.4877 0.9821 0.7078; 0.6803 0.6456 0.6112; 0.6723 0.1391 0.6087; 0.1536 0.1985 0.6069; 0.1487 0.6831 0.5991; 0.3468 0.3333 0.5047; 0.3360 0.8278 0.5015; 0.8143 0.8905 0.4974; 0.8050 0.3815 0.4944; 0.0015 0.0383 0.4005; 0.9952 0.5245 0.3931; 0.4783 0.5844 0.3907; 0.4636 0.0846 0.3893; 0.6619 0.7446 0.2926; 0.6688 0.2115 0.2863; 0.1738 0.2277 0.2843; 0.1876 0.7039 0.2807"}}, "notes_on_the_results": {"doubts": ["By formal charges, the crystal's polarisation and any moved ions leave over 11 μC/cm² on each face. So its energy and stress include those of the field and the changed polarisation throughout it, and aren't its faces' own.", "It seems to have split into two opposed polar domains, so no shift is given."]}, "run_times": ["a crystal's r²SCAN+rVV10 relaxation in VASP, with steps from PET-MAD, 10 runs (12 to 24 atoms): 274 to 1,537 s each on 16 vCPUs (AMD EPYC, Intel Xeon).", "a search of the faces with the learned potential PET-MAD, 5 runs (60 atoms): 288 to 709 s each on 16 vCPUs (AMD EPYC, Intel Xeon).", "a film's r²SCAN+rVV10 relaxation in VASP, with steps from PET-MAD, 5 runs (60 atoms): 636 to 2,165 s each on 16 vCPUs (AMD EPYC).", "relaxations with the learned potential PET-MAD, 3 runs (60 atoms): 50 to 103 s each on 8 vCPUs (AMD EPYC, Intel Xeon).", "a film's single points in VASP, in r²SCAN+rVV10, r²SCAN, PBEsol and the LDA, with Bader's charges by critic2, 2 runs (60 atoms): 1,380 to 2,123 s each on 16 vCPUs (AMD EPYC).", "a film's one-shot HSE06 single point in VASP, after one in r²SCAN+rVV10, 2 runs (60 atoms): 1,203 to 1,398 s each on 16 vCPUs (AMD EPYC).", "a crystal's single points in VASP, in r²SCAN+rVV10, r²SCAN, PBEsol and the LDA, with Bader's charges by critic2 (12 atoms): 209 s on 8 vCPUs (Intel Xeon).", "a crystal's one-shot HSE06 single point in VASP, after one in r²SCAN+rVV10, 3 runs (12 atoms): 171 to 297 s each on 8 vCPUs (AMD EPYC).", "a crystal's single points in VASP, in r²SCAN+rVV10, r²SCAN, PBEsol and the LDA, with Bader's charges by critic2, 2 runs (12 atoms): 179 to 240 s each on 16 vCPUs (AMD EPYC).", "a crystal's r²SCAN+rVV10 relaxation in VASP, with steps from PET-MAD, 2 runs (12 atoms): 330 to 446 s each on 8 vCPUs (Intel Xeon)."]}